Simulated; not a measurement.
{"formula": "KMnF3", "space_group": "Imma", "property": "magnetocrystalline anisotropy and orbital moments", "method": {"name": "r²SCAN with spin–orbit coupling, in the projected form, by second variation, without the spins' canting", "program": "dft", "known_error": "On insulators with first-row d³ or high-spin d⁵ ions in our tests, it missed the measured anisotropy by up to 0.35 meV per magnetic atom. On eight of those in the DFT code, second variation missed by up to 0.13 meV, which was half of that crystal's measured value, and gave the wrong sign for one with a tiny anisotropy. r²SCAN has no unique form for spins that can tilt. On 60 random magnets with small cells, in the DFT code but with older PAW data and coarser k-meshes, the spin–orbit part in its multicollinear form, which we trust less, differed from the projected form's by a median of 21%, and had the other sign for 6."}, "notes": ["Spin–orbit coupling is added to the collinear state by second variation. In r²SCAN the spin moments within atomic spheres are Mn ±4.22 μB. This calculation leaves out the U, so its moments and gap differ from the ground state's. Without spin–orbit coupling, and on a rough k-mesh, the gap is about 3.4 eV.", "The anisotropy is for 0 K, and includes the dipolar energy. We haven't tested the orbital moments against measurements.", "The remaining notes are on the crystal's structure and ground state.", "In our tests on five chlorides and bromides, the gap in r²SCAN with a U was up to 1.5 eV too narrow. We have tested no fluoride, whose gap may be several eV too narrow.", "r²SCAN+U can choose the wrong magnetic order, or give one to a crystal that really has none."], "caution": "Some of these results are doubtful; see the notes after them.", "structure": {"cell": {"a": 5.907, "b": 8.34, "c": 5.954}, "sites": [["K", "4e", 0, 0.25, 0.4973], ["Mn", "4a", 0, 0, 0], ["F", "4e", 0, 0.25, 0.9506], ["F", "8g", 0.25, 0.0259, 0.25]], "relaxed_in": "r²SCAN+U (U = 1.7 eV on Mn)", "starting_structure": "a calculated one from the Materials Project"}, "values": {"anisotropy_constant_MJ_per_m3": 0.0001, "anisotropy_energy_meV_per_magnetic_atom": 0.0, "hard_axis": "b", "direction_is_clear_of_the_known_error": false, "orbital_moments_μB": {"spins along c": {"Mn": 0.002}, "spins along a": {"Mn": 0.002}}}, "ground_state": {"method": "r²SCAN+U", "program": "dft", "energy_above_hull_meV_per_atom": 0, "magnetic_order": "antiferromagnetic"}, "notes_on_the_results": {"notes": ["In the calculated order, spins are opposed in all of the Mn–Mn pairs at 4.17 Å and in all at 4.19 Å. The real crystal's pattern can be another.", "The easiest direction comes out as c. Spins along a cost 0.0000 meV per magnetic atom more, and along b, the hardest, 0.0004. The barrier between the first two is K = 0.0001 MJ/m³. K is less than semilocal functionals usually miss by in an insulator, so which direction is easier isn't settled.", "In meV per magnetic atom, the energy along a less that along c is made of +0.0006 from spin–orbit coupling in second variation and −0.0006 from the dipolar fields between the atoms (without a sample's shape). Half the change in each element's spin–orbit energy is K +0.0000, Mn +0.0012, F −0.0005. That splits what two elements cause together equally between them, and would add up to the first part if second order were exact.", "Orbital moments are means over a site's atoms, projected on orthogonalised (Löwdin) atomic orbitals, in second variation, and positive where parallel to the atom's spin.", "The dipolar part is summed over the spin density of the run without spin–orbit coupling. It leaves out each atom's field on itself, taking an atom to be all the points that lie nearest to it. With touching spheres as the atoms, it would be −0.0017 meV per magnetic atom, in place of −0.0006.", "In its projected form, r²SCAN sees the spin density only along the direction that is being tested, so a tilt of the spins away from that direction has no exchange field. Symmetry lets the spins cant when they lie along some of these directions. The projected form leaves out the energy of that canting, which can exceed the whole anisotropy, and reverse its sign. Second variation in the multicollinear form, which includes canting but can also give an ion a false anisotropy, above all one of spin ½, would make the whole energy along a less that along c +0.0007 meV per magnetic atom, in place of +0.0000.", "The finest k-mesh has 512 points, with a smearing of 0.05 eV. The directions are compared by their free energies at that smearing. The PAW data and the cutoff, of 627 eV, are the defaults of the DFT code."]}, "run_times": {"this_property": ["r²SCAN single point (10 atoms, 4×4×4 k-mesh, spin-polarised): 15 s on 4 vCPUs (Intel Xeon).", "NumPy and SciPy, dipolar sum over the spin density: 8 s on 4 vCPUs (Intel Xeon).", "r²SCAN single point with force-theorem magnetic anisotropy, continued from the converged state, 2 runs (10 atoms, 4×4×4 k-mesh, 8×8×8 k-mesh for the non-self-consistent bands, spin-polarised): 1.8 to 1.9 min each on 4 vCPUs (Intel Xeon).", "Together these used 16 vCPU-minutes."]}}